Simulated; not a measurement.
{"material": "Ru(0001) on BeAl₂O₄(100) (olivine structure)", "family": "metal films on oxides and halides", "design": {"metal": "Ru(0001)", "substrate": "BeAl2O4(100)"}, "interface": "Ru(0001) on BeAl₂O₄(100) (olivine structure)", "metal_structure": "hcp", "model": "A clean film on a clean face, at 0 K. It is strained to a common cell with at least six of its atoms to a layer, and never to a smaller one or a multiple of that, even where the two lattices match, so it usually meets the face at many different sites. The work of adhesion is the work to part them, or twice the metal's surface energy if that is less. The contact angle follows from it by the Young–Dupré equation.", "method": "r²SCAN+rVV10 with PAW at 450 eV, in the DFT code. The learned potential PET-MAD searched for the face's reconstruction and the film's placing, and DFT relaxed the lowest that it found, with the ceramic's lower half held and the film's outer layers rigid. There is no dipole correction. Each material's crystal and surface energy, and an insulator's band edges, were calculated once beforehand, and aren't among this design's timed runs.", "check_against_measurements": {"summary": "The work of adhesion was compared with published wetting, mostly read at second hand (Harding 1970, Ogino 1973, Li 1992, Gladkikh 2015, and others). Nearly all is of liquid drops, whose works were divided by 0.78, the median ratio of the liquids' measured tensions to the calculated surface energies. On 46 pairs, changes were 0.73 J/m² off, against 0.84 for predicting none, but changes of substrate alone were no better than predicting none, and Fe, Co and Ni on silica came out about 1 J/m² too low. So the least change is supported only for a change of metal. A single contact angle, fitted to all pairs, does better, at 0.60. Pairs that reacted in the laboratory were left out, though some are allowed here, such as Ti on MgO. The angle was not scored, and the height and the barrier are unchecked. Three pairs that were found later, on Y₂O₃ and BaTiO₃, were missed by 0.4 to 0.6 J/m², and leave those figures nearly as they are. Only 16 of the listed crystals were compared, so the rest are unchecked, as are films of Sb, Bi and compounds.", "properties": {"work of adhesion": {"bar": "missed, with an error in a change of 0.73 J/m² where at most 0.45 was allowed, and 73% of signs right where 80% were needed", "least_change_taken_as_resolved": "0.8 J/m²"}}, "failed": {"a work of adhesion's change between two substrates": "an error in a change of 0.68 J/m², against a bar of 0.45 and 0.60 for predicting no change"}}, "work_of_adhesion_J_per_m2": 1.74, "work_to_part_J_per_m2": 1.74, "work_to_part_before_sides_relax_J_per_m2": 2.28, "work_to_part_by_PET_MAD_J_per_m2": 1.08, "given_back_as_sides_relax_J_per_m2": {"film": 0.14, "ceramic": 0.4}, "contact_angle_degrees": 118, "metal_surface_energy_J_per_m2": 3.24, "ceramic_surface_energy_mean_of_both_faces_J_per_m2": 2.44, "first_layer_above_highest_ceramic_atom_angstrom": 2.06, "first_layer_to_nearest_ceramic_atom": {"Ru–Al": {"least_angstrom": 2.37, "mean_angstrom": 2.88, "film_atoms": 15, "film_atoms_near_the_least": 7, "near_means_within_angstrom": 0.35}, "Ru–O": {"least_angstrom": 2.29, "mean_angstrom": 2.75, "film_atoms": 15, "film_atoms_near_the_least": 7, "near_means_within_angstrom": 0.35}, "Ru–Be": {"least_angstrom": 3.06, "mean_angstrom": 3.57, "film_atoms": 15, "film_atoms_near_the_least": 4, "near_means_within_angstrom": 0.35}}, "in_the_top_angstrom_of_a_cell_of_the_bare_face": "4 O, 1 Al and 1 Be", "area_angstrom2": 96.5, "film_principal_strains": [0.0429, -0.0196], "angle_as_laid_between_film_shortest_in_plane_bond_and_face_shortest_repeat_degrees": 7.8, "k_mesh": [4, 2, 1], "electron_barrier_with_HSE06_edges_eV": 5.11, "ceramic_HSE06_gap_on_its_mesh_eV": 8.39, "barrier_range_over_the_middle_atoms_eV": 0.54, "barrier_definition": "The bulk's HSE06 conduction edge, lined up on the electrostatic potential at the slab's middle atoms, less the slab's r²SCAN+rVV10 Fermi level. The range is the span of those atoms' line-ups. That span is between single sites of a thin, relaxed slab, and isn't the mean's error. In 173 test designs the innermost atoms alone moved the mean by at most about 0.25 eV.", "bulk_HSE06_and_r2SCAN_edges_seconds_on_16_CPUs": 66, "crystals": ["BeAl₂O₄ is indexed in Pnma, with a = 9.386 Å, b = 5.464 Å, c = 4.415 Å, as DFT relaxed it. It started from the Crystallography Open Database's entry 9005861, which PET-MAD relaxed first."], "structure_relaxed_by_PET_MAD": {"cell_angstrom": [[-5.464, 4.415, 0.0], [-10.928, -8.831, 0.0], [0.0, 0.0, 27.598]], "elements": ["Al", "Al", "Al", "Al", "O", "O", "O", "O", "O", "O", "O", "O", "Be", "Be", "Be", "Be", "O", "O", "O", "O", "O", "O", "O", "O", "Al", "Al", "Al", "Al", "Al", "Al", "Al", "Al", "O", "O", "O", "O", "O", "O", "O", "O", "Be", "Be", "Be", "Be", "O", "O", "O", "O", "O", "O", "O", "O", "Al", "Al", "Al", "Al", "Al", "Al", "Al", "Al", "O", "O", "O", "O", "O", "O", "O", "O", "Be", "Be", "Be", "Be", "O", "O", "O", "O", "O", "O", "O", "O", "Al", "Al", "Al", "Al", "Al", "Al", "Al", "Al", "O", "O", "O", "O", "O", "O", "O", "O", "Be", "Be", "Be", "Be", "O", "O", "O", "O", "O", "O", "O", "O", "Al", "Al", "Al", "Al", "Ru", "Ru", "Ru", "Ru", "Ru", "Ru", "Ru", "Ru", "Ru", "Ru", "Ru", "Ru", "Ru", "Ru", "Ru", "Ru", "Ru", "Ru", "Ru", "Ru", "Ru", "Ru", "Ru", "Ru", "Ru", "Ru", "Ru", "Ru", "Ru", "Ru", "Ru", "Ru", "Ru", "Ru", "Ru", "Ru", "Ru", "Ru", "Ru", "Ru", "Ru", "Ru", "Ru", "Ru", "Ru", "Ru", "Ru", "Ru", "Ru", "Ru", "Ru", "Ru", "Ru", "Ru", "Ru", "Ru", "Ru", "Ru", "Ru", "Ru"], "positions_angstrom": [[-9.564, -0.27, 5.519], [-9.564, -4.686, 5.519], [-15.027, -4.686, 5.519], [-4.1, -0.27, 5.519], [-5.548, -1.085, 5.5], [-11.012, -1.085, 5.5], [-11.012, -5.501, 5.5], [-5.548, 3.33, 5.5], [-8.115, -1.085, 5.5], [-8.115, -5.5, 5.5], [-13.579, -5.5, 5.5], [-2.651, -1.085, 5.5], [-6.831, -0.331, 6.069], [-6.831, -4.747, 6.069], [-12.295, -4.747, 6.069], [-1.367, -0.331, 6.069], [-6.831, -3.246, 6.333], [-12.295, -3.246, 6.333], [-12.295, -7.661, 6.333], [-6.831, 1.17, 6.333], [-9.563, -3.266, 6.449], [-9.563, -7.681, 6.449], [-4.099, 1.15, 6.449], [-4.099, -3.266, 6.449], [-5.534, -2.237, 7.04], [-10.998, -2.237, 7.04], [-10.998, -6.652, 7.04], [-5.534, 2.179, 7.04], [-8.128, -2.237, 7.04], [-13.592, -2.237, 7.04], [-13.592, -6.652, 7.04], [-8.128, 2.179, 7.04], [-6.831, -1.093, 7.7], [-6.831, -5.509, 7.7], [-12.295, -5.509, 7.7], [-1.367, -1.093, 7.7], [-9.563, -1.238, 7.851], [-9.563, -5.653, 7.851], [-4.099, 3.178, 7.851], [-4.099, -1.238, 7.851], [-9.563, -4.114, 8.078], [-15.027, -4.114, 8.078], [-4.099, 0.302, 8.078], [-9.563, 0.302, 8.078], [-10.833, -3.327, 8.639], [-10.833, -7.742, 8.639], [-5.369, 1.089, 8.639], [-5.369, -3.327, 8.639], [-8.293, -3.327, 8.64], [-13.757, -3.327, 8.64], [-2.829, 1.089, 8.64], [-8.293, 1.089, 8.64], [-6.83, -4.392, 9.202], [-12.294, -4.392, 9.202], [-1.366, 0.024, 9.202], [-6.83, 0.024, 9.202], [-9.57, -2.173, 9.654], [-9.562, -6.597, 9.656], [-4.088, 2.235, 9.645], [-4.102, -2.175, 9.651], [-5.56, -1.122, 10.198], [-11.032, -1.118, 10.208], [-11.004, -5.535, 10.213], [-5.537, 3.293, 10.211], [-8.123, -1.119, 10.2], [-8.112, -5.537, 10.206], [-13.565, -5.537, 10.214], [-2.636, -1.124, 10.205], [-6.842, -1.897, 10.828], [-12.299, -1.911, 10.828], [-12.283, -6.326, 10.833], [-6.822, 2.506, 10.816], [-6.853, -3.453, 10.967], [-12.29, -3.463, 10.958], [-1.334, 0.948, 10.954], [-6.841, 0.956, 10.932], [-9.558, -3.26, 11.194], [-9.542, -7.681, 11.21], [-4.082, 1.132, 11.136], [-4.14, -3.27, 11.17], [-10.916, -0.001, 11.802], [-10.88, -4.43, 11.806], [-16.331, -4.441, 11.788], [-5.411, -0.006, 11.771], [-8.246, -4.427, 11.768], [-13.683, -4.433, 11.815], [-2.766, -0.023, 11.794], [-8.27, -0.009, 11.771], [-6.844, -1.065, 12.334], [-6.85, -5.492, 12.374], [-12.279, -5.512, 12.361], [-1.353, -1.093, 12.372], [-9.607, -0.982, 12.534], [-9.529, -5.386, 12.556], [-15.016, -5.402, 12.576], [-4.102, -1.014, 12.537], [-9.6, -2.492, 12.752], [-9.516, -6.904, 12.755], [-4.076, 1.893, 12.69], [-4.129, -2.527, 12.739], [-10.891, -3.294, 13.369], [-10.8, -7.585, 13.44], [-5.379, 1.153, 13.279], [-5.484, -3.234, 13.39], [-8.314, -3.118, 13.477], [-13.668, -3.252, 13.405], [-2.754, 1.138, 13.276], [-8.288, 1.116, 13.321], [-6.854, -2.162, 13.668], [-12.263, -2.236, 13.68], [-12.3, -6.706, 13.636], [-6.833, 2.065, 13.59], [-4.264, 0.989, 15.75], [-1.675, 0.121, 15.784], [-4.562, 3.645, 15.766], [-6.342, -0.692, 15.788], [-3.775, -1.611, 15.79], [-6.742, 1.953, 15.986], [-8.539, -2.581, 15.684], [-5.851, -3.395, 15.698], [-8.821, 0.179, 15.701], [-10.742, -4.22, 15.649], [-8.146, -5.134, 15.716], [-11.016, -1.577, 15.815], [-12.982, -5.966, 15.87], [-10.474, -6.993, 15.683], [-13.409, -3.446, 15.687], [-5.679, 0.714, 17.906], [-3.191, -0.168, 17.823], [-6.062, 3.443, 17.867], [-7.932, -1.068, 17.781], [-5.377, -1.939, 17.812], [-8.336, 1.555, 17.869], [-10.072, -2.852, 17.81], [-7.503, -3.69, 17.772], [-10.414, -0.144, 17.822], [-12.243, -4.514, 17.792], [-9.771, -5.483, 17.734], [-12.679, -1.937, 17.774], [-3.61, 2.443, 17.848], [-11.914, -7.207, 17.825], [-14.848, -3.7, 17.808], [-4.168, 1.032, 19.97], [-1.618, 0.149, 19.97], [-4.533, 3.682, 19.97], [-6.354, -0.734, 19.97], [-3.804, -1.617, 19.97], [-6.718, 1.916, 19.97], [-8.54, -2.5, 19.97], [-5.99, -3.383, 19.97], [-8.904, 0.149, 19.97], [-10.725, -4.266, 19.97], [-8.175, -5.149, 19.97], [-11.089, -1.617, 19.97], [-12.911, -6.032, 19.97], [-10.361, -6.915, 19.97], [-13.275, -3.383, 19.97], [-5.747, 0.738, 22.098], [-3.197, -0.145, 22.098], [-6.111, 3.387, 22.098], [-7.932, -1.028, 22.098], [-5.382, -1.911, 22.098], [-8.297, 1.621, 22.098], [-10.118, -2.794, 22.098], [-7.568, -3.677, 22.098], [-10.482, -0.145, 22.098], [-12.304, -4.56, 22.098], [-9.754, -5.444, 22.098], [-12.668, -1.911, 22.098], [-3.561, 2.504, 22.098], [-11.939, -7.21, 22.098], [-14.853, -3.677, 22.098]]}, "structure_relaxed_by_DFT": {"cell_angstrom": [[-5.464, 4.415, 0.0], [-10.928, -8.831, 0.0], [0.0, 0.0, 27.598]], "elements": ["Al", "Al", "Al", "Al", "O", "O", "O", "O", "O", "O", "O", "O", "Be", "Be", "Be", "Be", "O", "O", "O", "O", "O", "O", "O", "O", "Al", "Al", "Al", "Al", "Al", "Al", "Al", "Al", "O", "O", "O", "O", "O", "O", "O", "O", "Be", "Be", "Be", "Be", "O", "O", "O", "O", "O", "O", "O", "O", "Al", "Al", "Al", "Al", "Al", "Al", "Al", "Al", "O", "O", "O", "O", "O", "O", "O", "O", "Be", "Be", "Be", "Be", "O", "O", "O", "O", "O", "O", "O", "O", "Al", "Al", "Al", "Al", "Al", "Al", "Al", "Al", "O", "O", "O", "O", "O", "O", "O", "O", "Be", "Be", "Be", "Be", "O", "O", "O", "O", "O", "O", "O", "O", "Al", "Al", "Al", "Al", "Ru", "Ru", "Ru", "Ru", "Ru", "Ru", "Ru", "Ru", "Ru", "Ru", "Ru", "Ru", "Ru", "Ru", "Ru", "Ru", "Ru", "Ru", "Ru", "Ru", "Ru", "Ru", "Ru", "Ru", "Ru", "Ru", "Ru", "Ru", "Ru", "Ru", "Ru", "Ru", "Ru", "Ru", "Ru", "Ru", "Ru", "Ru", "Ru", "Ru", "Ru", "Ru", "Ru", "Ru", "Ru", "Ru", "Ru", "Ru", "Ru", "Ru", "Ru", "Ru", "Ru", "Ru", "Ru", "Ru", "Ru", "Ru", "Ru", "Ru"], "positions_angstrom": [[-9.564, -0.27, 5.519], [-9.564, -4.686, 5.519], [-15.027, -4.686, 5.519], [-4.1, -0.27, 5.519], [-5.548, -1.085, 5.5], [-11.012, -1.085, 5.5], [-11.012, -5.501, 5.5], [-5.548, 3.33, 5.5], [-8.115, -1.085, 5.5], [-8.115, -5.5, 5.5], [-13.579, -5.5, 5.5], [-2.651, -1.085, 5.5], [-6.831, -0.331, 6.069], [-6.831, -4.747, 6.069], [-12.295, -4.747, 6.069], [-1.367, -0.331, 6.069], [-6.831, -3.246, 6.333], [-12.295, -3.246, 6.333], [-12.295, -7.661, 6.333], [-6.831, 1.17, 6.333], [-9.563, -3.266, 6.449], [-9.563, -7.681, 6.449], [-4.099, 1.15, 6.449], [-4.099, -3.266, 6.449], [-5.534, -2.237, 7.04], [-10.998, -2.237, 7.04], [-10.998, -6.652, 7.04], [-5.534, 2.179, 7.04], [-8.128, -2.237, 7.04], [-13.592, -2.237, 7.04], [-13.592, -6.652, 7.04], [-8.128, 2.179, 7.04], [-6.831, -1.093, 7.7], [-6.831, -5.509, 7.7], [-12.295, -5.509, 7.7], [-1.367, -1.093, 7.7], [-9.563, -1.238, 7.851], [-9.563, -5.653, 7.851], [-4.099, 3.178, 7.851], [-4.099, -1.238, 7.851], [-9.563, -4.114, 8.078], [-15.027, -4.114, 8.078], [-4.099, 0.302, 8.078], [-9.563, 0.302, 8.078], [-10.833, -3.327, 8.639], [-10.833, -7.742, 8.639], [-5.369, 1.089, 8.639], [-5.369, -3.327, 8.639], [-8.293, -3.327, 8.64], [-13.757, -3.327, 8.64], [-2.829, 1.089, 8.64], [-8.293, 1.089, 8.64], [-6.83, -4.392, 9.202], [-12.294, -4.392, 9.202], [-1.366, 0.024, 9.202], [-6.83, 0.024, 9.202], [-9.572, -2.181, 9.635], [-9.559, -6.602, 9.642], [-4.091, 2.229, 9.635], [-4.101, -2.183, 9.634], [-5.553, -1.129, 10.201], [-11.03, -1.127, 10.202], [-11.006, -5.548, 10.206], [-5.532, 3.285, 10.215], [-8.121, -1.128, 10.198], [-8.115, -5.542, 10.206], [-13.572, -5.548, 10.214], [-2.639, -1.134, 10.206], [-6.837, -1.911, 10.81], [-12.305, -1.921, 10.809], [-12.287, -6.341, 10.814], [-6.817, 2.496, 10.805], [-6.849, -3.463, 10.958], [-12.29, -3.473, 10.952], [-1.339, 0.934, 10.956], [-6.837, 0.947, 10.942], [-9.566, -3.28, 11.178], [-9.544, -7.702, 11.2], [-4.08, 1.119, 11.146], [-4.136, -3.288, 11.162], [-10.914, -0.027, 11.783], [-10.879, -4.459, 11.779], [-16.332, -4.453, 11.8], [-5.408, -0.03, 11.772], [-8.242, -4.429, 11.78], [-13.685, -4.452, 11.802], [-2.763, -0.049, 11.783], [-8.271, -0.036, 11.758], [-6.842, -1.08, 12.321], [-6.845, -5.513, 12.351], [-12.281, -5.529, 12.335], [-1.351, -1.121, 12.355], [-9.605, -1.016, 12.52], [-9.533, -5.413, 12.544], [-15.014, -5.423, 12.593], [-4.095, -1.039, 12.544], [-9.592, -2.529, 12.706], [-9.518, -6.929, 12.72], [-4.07, 1.869, 12.688], [-4.132, -2.557, 12.701], [-10.878, -3.328, 13.353], [-10.812, -7.615, 13.402], [-5.368, 1.123, 13.292], [-5.484, -3.262, 13.349], [-8.293, -3.186, 13.397], [-13.666, -3.271, 13.367], [-2.745, 1.096, 13.28], [-8.303, 1.078, 13.308], [-6.855, -2.205, 13.619], [-12.252, -2.273, 13.624], [-12.3, -6.716, 13.597], [-6.846, 2.028, 13.55], [-4.283, 1.015, 15.641], [-1.664, 0.166, 15.708], [-4.541, 3.699, 15.679], [-6.329, -0.681, 15.707], [-3.799, -1.593, 15.706], [-6.736, 2.0, 15.915], [-8.544, -2.54, 15.636], [-5.859, -3.382, 15.647], [-8.82, 0.216, 15.627], [-10.734, -4.194, 15.61], [-8.15, -5.108, 15.651], [-11.004, -1.539, 15.722], [-12.962, -5.932, 15.802], [-10.445, -6.938, 15.642], [-13.394, -3.423, 15.633], [-5.704, 0.72, 17.798], [-3.192, -0.129, 17.703], [-6.068, 3.46, 17.773], [-7.913, -1.032, 17.693], [-5.377, -1.905, 17.728], [-8.324, 1.604, 17.766], [-10.092, -2.804, 17.732], [-7.523, -3.672, 17.692], [-10.427, -0.144, 17.748], [-12.252, -4.511, 17.725], [-9.742, -5.438, 17.669], [-12.642, -1.887, 17.685], [-3.596, 2.49, 17.735], [-11.934, -7.176, 17.73], [-14.85, -3.665, 17.728], [-4.164, 1.058, 19.841], [-1.614, 0.175, 19.841], [-4.528, 3.707, 19.841], [-6.35, -0.708, 19.841], [-3.8, -1.591, 19.841], [-6.714, 1.941, 19.841], [-8.535, -2.474, 19.841], [-5.985, -3.357, 19.841], [-8.9, 0.175, 19.841], [-10.721, -4.24, 19.841], [-8.171, -5.124, 19.841], [-11.085, -1.591, 19.841], [-12.906, -6.007, 19.841], [-10.357, -6.89, 19.841], [-13.271, -3.357, 19.841], [-5.743, 0.764, 21.968], [-3.193, -0.119, 21.968], [-6.107, 3.413, 21.968], [-7.928, -1.002, 21.968], [-5.378, -1.886, 21.968], [-8.292, 1.647, 21.968], [-10.114, -2.769, 21.968], [-7.564, -3.652, 21.968], [-10.478, -0.119, 21.968], [-12.299, -4.535, 21.968], [-9.75, -5.418, 21.968], [-12.664, -1.886, 21.968], [-3.557, 2.53, 21.968], [-11.935, -7.184, 21.968], [-14.849, -3.652, 21.968]]}, "notes_on_the_results": {"warnings": ["The ceramic's top, from which the height is taken, is at its highest Al, and 0.28 Å above the bare face's. Of the atoms in its outer 1 Å, 4 of 4 Al have risen by 0.23 to 0.31 Å. The rest have kept their heights within 0.1 Å."]}, "run_times": ["search of a film's placings with PET-MAD (172 atoms): 131 s on 16 vCPUs (AMD EPYC).", "r²SCAN+rVV10 relaxation of a slab, 5 runs (60 to 172 atoms): 59 to 340 s each on 16 vCPUs (AMD EPYC, Intel Xeon).", "r²SCAN+rVV10 levels of a slab (172 atoms): 97 s on 16 vCPUs (AMD EPYC)."]}